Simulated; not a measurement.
{"property": "XPS core-level shifts at a defect", "host": "zinc-blende BAs", "formula": "BAs", "space_group": "F-43m", "defect": "C on a site of As next to an interstitial H", "symbol": "C_As–H_i(0)", "charge": 0, "series": ["Core-level shifts of the host's atoms around a guest on a site of As next to an interstitial H in zinc-blende BAs"], "method": "Every value is calculated by DFT, and not measured, in the plane-wave PAW program VASP 6.6.1. The cell has 216 sites, on a lattice from r²SCAN in our DFT code, with one mean-value k-point, a cutoff of 410 eV and the PAW files As_GW, B_GW, C and H. The start is the lowest state of this charge in an earlier search of many sites, shapes and spins, in r²SCAN and HSE06. Its relaxation is in the meta-GGA r²SCAN, as a closed shell. That state's bonds, charges and core levels are used to choose at most three atoms, within 5.5 Å of the defect. On that structure, r²SCAN, the screened hybrid HSE06 and the GGA PBEsol give each one's binding energy as the difference of two total energies (ΔSCF), without and with a whole core hole. Its electron leaves the cell, the valence electrons relax, and the atoms and the other core electrons are held. The hole has no spin, and there is no spin–orbit coupling. Such an energy holds a constant of the PAW file, so only its shift is given, from a reference in the same supercell. Our own code aligns each cell with the perfect one by its far atoms' core levels, and takes out the potential of a charged defect's images, as Kumagai and Oba's point charges (Phys. Rev. B 89, 195205) in the crystal's calculated static permittivity. The warm-ups start from neutral atoms' density, which in a charged cell draws a harmless warning from VASP's mixer (BRMIX).", "definitions": "A positive shift is to a higher binding energy. It's that between two peaks of one sample, with one Fermi level, in the limit of few defects. A defect that moves the Fermi level also moves all the peaks together, which isn't counted. A charged defect's own potential is counted, with no screening by free carriers or by a nearby defect of the other sign. The initial-state part is from the Kohn–Sham core level in the ground state, and the screening part is the rest, which is negative where the electrons screen the hole better than at the reference. The final state is the one that an SCF with a closed shell reached, and there are no satellites, widths or intensities. Few atoms lie beside a dilute defect, so a shift doesn't show that its peak could be seen. A small v is a vacancy.", "lab_check": "This method missed its lab check, whose mark was a mean miss of 25%. On 36 shifts of a host's atom with one or two known bonds changed, r²SCAN's mean miss was 0.63 eV, or 56% of the measured shifts' mean size (59% in HSE06 and 52% in PBEsol). Of the 34 that were measured at 0.3 eV or more, it gave 33 the right sign and 1 almost no shift, but it gave the smaller shift of Si–H in silicon the wrong sign. All are lines of O, C, Si, Ge or As, so no metal's line was checked, and none was measured at a lone defect in a bulk crystal. They are of the same bond at a surface, at an interface or in a film, where its strain, screening and charge differ. Our shift was too large in 13 of the 14 where our defect was charged (mostly O–H), and too small in 15 of the 22 where it was neutral. On 6 shifts between two forms of a guest, mostly in heavily doped or implanted samples, r²SCAN's mean miss was 2.55 eV (89%), with every sign right. Most of that miss is from two shifts in SiO₂ between forms of opposite charge, which it made about 2.5 times too large.", "known_error": "In our tests in r²SCAN, a cell about twice as large moved 35 shifts at 16 charged defects by a mean 0.02 eV (1.5% of their mean size) and at most 0.08, and 12 shifts at 6 neutral ones by a mean 0.04 eV (6%) and at most 0.15, at a deep defect in silicon. A cutoff of 600 eV with harder PAW files for the light elements moved 20 shifts by a mean 0.01 eV (0.7%). Like atoms' core levels in the perfect cells differ by up to 0.04 eV, and mostly by under 0.01, so a shift of under 0.1 eV means little. Searching 61 defects again, with three times the random moves, found a lower state at 7 of their 183 stable charges (4%).", "notes": ["H has no core level.", "With one k-point, atoms that should be alike beside a deep defect in silicon can differ in their places and shifts, and the most shifted of them is the one given. This host has shown the same error.", "In our test on one pair of gas molecules, the frozen core of this PAW file for B made the B 1s shift 7% larger than all-electron ΔSCF's in PySCF.", "This PAW file for As freezes the shallow 3d shell that holds the hole, which can put its shifts off, above all beside O or F. "], "lines": [{"line": "C 1s", "atom": "C2", "which": "the defect's own C", "neighbours_in_r²SCAN": "1 H at 1.23 Å and 3 B at 1.69 Å", "against": "the line of C_As(-1) in the same crystal", "no_value": {"r²SCAN": "With the core hole, a level was partly filled."}}, {"line": "B 1s", "atom": "B3", "which": "the B whose bonds the defect changes most, or one of several such, which is on or near a site of its own, 1.4 Å from the nearest part of the defect", "neighbours_in_r²SCAN": "1 H at 1.42 Å, 3 As at 2.04 Å and 1 C at 2.65 Å", "against": "the line of B in the perfect crystal", "no_value": {"r²SCAN": "With the core hole, the far atoms feel about half of the usual charge or less, by a rough test of ours. So unless a filled defect level is only polarised, the valence band may have given the defect much of an electron, leaving a hole spread over the cell, whose energy this cell can't give."}}, {"line": "As 3d", "atom": "As7", "which": "of the As at and around the defect, the one with the largest initial-state shift, which is on or near a site of its own, 2.7 Å from the nearest part of the defect", "neighbours_in_r²SCAN": "4 B at 2.04 to 2.08 Å", "against": "the line of As in the perfect crystal", "shift_eV": {"r²SCAN": 0.14, "HSE06": 0.16, "PBEsol": 0.12}, "agreement_between_methods": "The three methods agree on the sign. They span 0.04 eV, or 29% of their mean size.", "parts_in_r²SCAN_eV": {"initial_state": 0.14, "screening": 0.0}, "alignment_and_images_included_in_r²SCAN_eV": -0.04, "reference_sites_in_r²SCAN": [{"neighbours": "4 B at 2.07 Å"}]}], "structure_in_r²SCAN": {"shape": "One H lies between the sites, with 1 C at 1.23 Å and 1 B at 1.42 Å. One C lies 0.35 Å from a 4-fold site of As, with 1 H at 1.23 Å and 3 B at 1.69 Å. Those two atoms are 1.23 Å apart.", "largest_force_eV_per_Å": 0.02, "triplet_above_the_closed_shell_at_this_structure_and_k_point_eV": 1.12, "nearest_and_most_shifted_atoms": {"columns": "atom, x, y and z (Å from the defect's middle), and initial-state shift (eV; As 3d, B 1s and C 1s) from its own site in the perfect crystal, or for one of the defect's own atoms from its reference", "rows": ["H1 0.354 0.356 -0.354 –", "C2 -0.354 -0.356 0.355 +1.33", "B3 1.174 1.171 -1.173 +0.63", "B4 -1.224 0.805 1.225 +0.20", "B5 -1.224 -1.226 -0.807 +0.20", "B6 0.809 -1.226 1.225 +0.20", "As7 -0.151 2.266 -2.267 +0.14", "As8 2.268 2.265 0.152 +0.14", "As9 2.268 -0.153 -2.267 +0.14", "As10 -0.184 -2.535 2.534 -0.09", "As11 -2.533 -2.535 0.185 -0.09", "As12 -2.533 -0.187 2.534 -0.09", "As13 -0.148 2.164 2.489 -0.06", "As14 -2.488 2.164 0.148 -0.06", "As15 -0.147 -2.490 -2.166 -0.06", "As16 2.167 -0.149 2.489 -0.06", "B17 -3.736 1.044 -1.045 -0.14"]}, "references": {"C_As(-1)": "One C lies on a 4-fold site of As, with 4 B at 1.72 to 1.73 Å."}, "primitive_cell_Å": ["2.3922 -2.3922 0.0000", "-2.3922 0.0000 -2.3922", "2.3922 2.3922 0.0000"], "supercell_matrix": [[-3, 0, 3], [-3, 0, -3], [-3, -6, -3]], "nearest_image_Å": 14.4}, "run_times": ["r²SCAN relaxation in VASP, with core levels and a triplet's single point, 2 runs (216 to 217 atoms): 590 to 720 s each on 16 vCPUs (AMD EPYC).", "r²SCAN relaxation of the perfect cell in VASP, with core levels (216 atoms): 276 s on 16 vCPUs (AMD EPYC).", "r²SCAN single point in VASP, and its Bader charges in critic2 (216 atoms): 267 s on 16 vCPUs (AMD EPYC).", "r²SCAN single points without a core hole and with each, in VASP, from a semilocal warm-up, 4 runs (216 to 217 atoms): 414 to 1,498 s each on 16 vCPUs (AMD EPYC, Intel Xeon).", "HSE06 single point without a core hole, in VASP, from a semilocal warm-up, 2 runs (216 to 217 atoms): 649 to 925 s each on 16 vCPUs (AMD EPYC, Intel Xeon).", "HSE06 single point with a core hole, in VASP, from a semilocal warm-up, 2 runs (216 to 217 atoms): 752 to 892 s each on 16 vCPUs (AMD EPYC).", "PBEsol single points without a core hole and with each, in VASP, from a semilocal warm-up, 2 runs (216 to 217 atoms): 295 to 1,000 s each on 16 vCPUs (AMD EPYC, Intel Xeon).", "PBEsol single point without a core hole, in VASP, from a semilocal warm-up (216 atoms): 110 s on 16 vCPUs (AMD EPYC)."]}